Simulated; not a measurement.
{"formula": "Ti3Zn2Ga2", "space_group": "Cmmm", "property": "Bader charges", "method": {"name": "r²SCAN, with Bader's analysis of the density", "program": "our DFT code", "known_error": "In our tests on over 100 crystals, our DFT code's and VASP's mean charges of an element differed by 0.01 e in the median, and by about 0.3 e at most, in perchlorates, where our DFT code's match a calculation with all the electrons."}, "notes": ["Sites are numbered by element in the order of the structure's list, and are given only where an element's atoms differ by 0.05 e or more.", "A Bader charge is not an oxidation state: in a salt it's usually smaller, and in an alloy it also counts how the atoms share the space.", "Our own script averages the atoms' charges, and gives any maximum of the density on a bond between two like atoms of a non-metal or metalloid to those atoms.", "Electrons between the atoms, as in an electride, count as an atom's unless the density has a maximum there.", "The remaining notes are on the crystal's structure and ground state.", "r²SCAN can give a metal moments that are too large, or that the real one lacks, and can choose the wrong order."], "structure": {"cell": {"a": 4.093, "b": 18.339, "c": 2.839}, "sites": [["Ti", "2a", 0, 0, 0], ["Ti", "4i", 0, 0.1505, 0], ["Zn", "4j", 0, 0.2844, 0.5], ["Ga", "4j", 0, 0.4241, 0.5]], "relaxed_in": "r²SCAN", "starting_structure": "a calculated one from the Alexandria database"}, "values": {"mean_charges_e": {"Ti": 1.02, "Zn": -0.61, "Ga": -0.92}, "charges_of_unlike_sites_e": {"Ti1": 0.92, "Ti2": 1.07}, "mean_basin_volumes_Å3": {"Ti": 12.0, "Zn": 15.9, "Ga": 19.4}}, "ground_state": {"method": "r²SCAN", "program": "our DFT code", "energy_above_hull_meV_per_atom": 35, "magnetic_order": "antiferromagnetic"}, "run_times": {"this_property": ["Our DFT code, r²SCAN single point with Bader charges (14 atoms, 440 k-points, spin-polarised): 84 s on 16 vCPUs (AMD EPYC)."]}}